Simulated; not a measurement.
{"formula": "MgNiW2O8", "space_group": "P1", "property": "phonon spectrum", "method": {"name": "harmonic phonons by finite displacements in r²SCAN+U", "program": "The DFT code for the forces and phonopy 4.13 for the dynamical matrices, with our own scripts for the force constants, their interpolation and the sums", "known_error": "In our tests of r²SCAN on magnetic insulators, mostly with a U, the highest optical frequency at Γ, without any longitudinal shift, was typically 1% from the measured one and at worst 35% (17 crystals), and the entropy, which lacks the spins' part, up to 22% too low (4). Those tests had phonopy's usual interpolation, and not this one, which hasn't been tested against measurement. It's least sure for the softest sound waves, which it can make too stiff or too soft, and so for the displacements, above all in layers, chains or molecules."}, "notes": ["The force constants are from frozen waves at 8 distinct wavevectors, on a superlattice that is at least 9 Å across.", "The LO–TO splitting is from Born charges and ε∞ found by perturbation theory with PBEsol+U, on the crystal as relaxed in PBEsol+U, with a U of 6.2 eV on Ni and 6.2 eV on W, so the longitudinal modes and the highest frequency are less sure than the rest.", "The optical frequencies at Γ are without the shift of the longitudinal modes.", "On a superlattice under 10 Å across the displacements may be off by 5% or more, since it has few of the long waves on which they rest.", "The sums over the modes are given whether or not the crystal survives to each temperature, and leave out anharmonicity, thermal expansion and the spins' part.", "An instability between the calculated wavevectors could be missed, as could a weak one to a uniform strain.", "The Debye temperature is that of a Debye spectrum with the same mean frequency, and can lie far from the usual one, which rests on the sound waves.", "Wavevectors q are in the reciprocal axes of the conventional cell.", "The values leave out spin–orbit coupling.", "The remaining notes are on the crystal's structure and ground state.", "In our tests on oxides of divalent Mn or Ni, the gap in r²SCAN with a U was mostly too narrow, by up to 1.8 eV.", "r²SCAN+U can choose the wrong magnetic order, or give one to a crystal that really has none."], "caution": "The crystal's structure or ground state is in some doubt; see the notes after the results.", "structure": {"cell": {"a": 4.919, "b": 5.709, "c": 5.769, "alpha": 69.64, "beta": 88.72, "gamma": 64.58}, "sites": [["Mg", "1a", 0, 0, 0], ["Ni", "1a", 0.5245, 0.9607, 0.6961], ["W", "1a", 0.2961, 0.426, 0.0394], ["W", "1a", 0.7614, 0.482, 0.3871], ["O", "1a", 0.1976, 0.2509, 0.3762], ["O", "1a", 0.2597, 0.2039, 0.8978], ["O", "1a", 0.2964, 0.7228, 0.7941], ["O", "1a", 0.3588, 0.6677, 0.2501], ["O", "1a", 0.7044, 0.2381, 0.1619], ["O", "1a", 0.7483, 0.2008, 0.653], ["O", "1a", 0.7751, 0.7057, 0.5234], ["O", "1a", 0.8587, 0.6876, 0.0411]], "relaxed_in": "r²SCAN+U (U = 2.4 eV on Ni and 3 eV on W)", "starting_structure": "a calculated one from the Materials Project"}, "values": {"has_imaginary_modes": false, "highest_frequency_cm-1": 984, "optical_frequencies_at_gamma_cm-1": [100, 140, 170, 175, 183, 209, 224, 249, 254, 268, 289, 295, 298, 315, 325, 364, 369, 405, 413, 425, 442, 446, 476, 506, 555, 563, 620, 739, 769, 790, 817, 894, 949], "highest_longitudinal_frequency_at_gamma_cm-1": 984, "frequencies_at_zone_boundary_cm-1": {"q = (0, 1/2, 0)": [68, 77, 105, 132, 141, 149, 162, 194, 209, 220, 233, 250, 286, 298, 308, 318, 329, 338, 356, 362, 396, 402, 421, 446, 466, 491, 510, 563, 586, 633, 742, 745, 820, 881, 899, 967], "q = (0, 1/2, 1/2)": [74, 82, 92, 136, 140, 162, 177, 186, 206, 226, 234, 271, 272, 295, 313, 327, 332, 338, 348, 364, 396, 414, 427, 439, 456, 467, 504, 562, 605, 623, 744, 761, 811, 866, 895, 973], "q = (0, 0, 1/2)": [74, 79, 85, 111, 130, 151, 183, 201, 210, 231, 249, 253, 265, 279, 300, 315, 317, 347, 352, 380, 394, 414, 431, 442, 455, 487, 512, 566, 591, 627, 770, 788, 811, 830, 907, 960], "q = (1/2, 1/2, 0)": [83, 88, 118, 132, 144, 157, 177, 186, 196, 222, 239, 250, 274, 290, 293, 317, 328, 338, 362, 382, 400, 415, 421, 444, 452, 465, 516, 557, 601, 624, 742, 766, 844, 863, 904, 953], "q = (1/2, 0, 1/2)": [84, 103, 107, 114, 150, 166, 171, 196, 208, 234, 246, 255, 265, 288, 292, 310, 334, 341, 364, 374, 387, 399, 430, 441, 453, 474, 514, 555, 631, 640, 767, 771, 791, 835, 897, 960], "q = (1/2, 1/2, 1/2)": [85, 105, 115, 128, 143, 161, 174, 178, 217, 224, 236, 238, 270, 301, 310, 316, 332, 342, 368, 389, 401, 403, 426, 442, 457, 475, 513, 555, 581, 618, 742, 777, 820, 864, 892, 958], "q = (1/2, 0, 0)": [91, 95, 106, 123, 130, 153, 172, 196, 211, 229, 239, 258, 275, 279, 297, 316, 334, 341, 362, 377, 381, 397, 411, 442, 466, 487, 522, 561, 618, 649, 754, 788, 798, 829, 899, 952]}, "dispersion_cm-1": {"(ζ, 0, 0)": {"ζ = 0": [0, 0, 0, 101, 141, 171, 177, 189, 212, 224, 253, 263, 272, 289, 298, 305, 321, 338, 369, 376, 406, 413, 428, 444, 469, 479, 506, 560, 620, 643, 769, 786, 796, 831, 900, 952], "ζ = 1/4*": [53, 62, 95, 116, 142, 153, 174, 186, 212, 225, 244, 263, 274, 286, 299, 310, 331, 344, 360, 376, 392, 406, 417, 443, 470, 483, 515, 560, 618, 646, 762, 787, 797, 831, 900, 952], "ζ = 1/2": [91, 95, 106, 123, 130, 153, 172, 196, 211, 229, 239, 258, 275, 279, 297, 316, 334, 341, 362, 377, 381, 397, 411, 442, 466, 487, 522, 561, 618, 649, 754, 788, 798, 829, 899, 952]}, "(0, ζ, 0)": {"ζ = 0": [0, 0, 0, 100, 141, 175, 177, 186, 210, 225, 254, 262, 269, 290, 296, 309, 321, 325, 365, 373, 409, 417, 434, 442, 473, 498, 509, 556, 564, 620, 745, 770, 808, 880, 896, 965], "ζ = 1/4*": [47, 54, 93, 106, 140, 157, 171, 188, 207, 229, 241, 253, 281, 297, 305, 310, 315, 341, 359, 372, 397, 414, 430, 440, 473, 493, 509, 558, 575, 628, 743, 758, 813, 880, 898, 967], "ζ = 1/2": [68, 77, 105, 132, 141, 149, 162, 194, 209, 220, 233, 250, 286, 298, 308, 318, 329, 338, 356, 362, 396, 402, 421, 446, 466, 491, 510, 563, 586, 633, 742, 745, 820, 881, 899, 967]}, "(0, 0, ζ)": {"ζ = 0": [0, 0, 0, 100, 140, 173, 176, 193, 210, 224, 253, 257, 270, 292, 295, 300, 315, 331, 365, 375, 406, 413, 433, 443, 468, 490, 509, 560, 594, 620, 766, 784, 815, 827, 906, 960], "ζ = 1/4*": [44, 48, 73, 103, 143, 154, 185, 191, 216, 226, 251, 255, 271, 278, 299, 308, 320, 338, 359, 379, 398, 414, 432, 443, 461, 490, 509, 563, 592, 623, 768, 786, 813, 829, 906, 960], "ζ = 1/2": [74, 79, 85, 111, 130, 151, 183, 201, 210, 231, 249, 253, 265, 279, 300, 315, 317, 347, 352, 380, 394, 414, 431, 442, 455, 487, 512, 566, 591, 627, 770, 788, 811, 830, 907, 960]}}, "density_of_states": {"bin_width_cm-1": 50, "percent_of_modes": [0, 6, 8, 8, 9, 9, 10, 8, 8, 5, 3, 4, 4, 0, 1, 4, 4, 4, 1, 3]}, "mean_frequency_cm-1": 403, "mean_frequency_by_element_cm-1": {"Mg": 327, "Ni": 204, "W": 201, "O": 488}, "debye_temperature_of_the_mean_frequency_K": 774, "widest_gap_cm-1": 38, "branch_groups": [{"branches": 27, "range_cm-1": [0, 522], "kinetic_energy_percent": {"O": 57, "W": 21, "Ni": 11, "Mg": 11}}, {"branches": 3, "range_cm-1": [553, 700], "kinetic_energy_percent": {"O": 96}}, {"branches": 5, "range_cm-1": [736, 911], "kinetic_energy_percent": {"O": 94}}, {"branches": 1, "range_cm-1": [949, 984], "kinetic_energy_percent": {"O": 95}}], "zero_point_energy_meV_per_atom": 75.0, "vibrational_free_energy_meV_per_atom": {"50 K": 75, "100 K": 74, "200 K": 66, "298 K": 51, "600 K": -29, "1000 K": -188}, "vibrational_entropy_J_per_K_mol_atoms": {"50 K": 1.0, "100 K": 4.0, "200 K": 11.2, "298 K": 17.7, "600 K": 32.1, "1000 K": 44.1}, "isochoric_heat_capacity_J_per_K_mol_atoms": {"50 K": 2.4, "100 K": 6.9, "200 K": 14.0, "298 K": 18.1, "600 K": 22.6, "1000 K": 24.0}, "isochoric_specific_heat_at_298_K_J_per_g_K": 0.374, "mean_on_site_force_constant_N_per_m": {"Mg": 171, "Ni": 163, "W": 812, "O": 275}, "rms_displacement_along_one_axis_at_298_K_Å": {"Mg": 0.077, "Ni": 0.071, "W": 0.059, "O": 0.078}, "rms_displacement_along_one_axis_at_0_K_Å": {"Mg": 0.05, "Ni": 0.04, "W": 0.027, "O": 0.054}, "rms_displacement_by_axis_at_298_K_Å": {"Mg": {"a": 0.074, "b": 0.071, "c": 0.087}, "Ni": {"a": 0.07, "b": 0.066, "c": 0.074}, "W": {"a": 0.055, "b": 0.059, "c": 0.06}, "O": {"a": 0.076, "b": 0.078, "c": 0.08}}}, "ground_state": {"method": "r²SCAN+U", "program": "dft", "energy_above_hull_meV_per_atom": 52, "magnetic_order": "antiferromagnetic"}, "notes_on_the_results": {"notes": ["For the interpolation, each force constant, apart from the dipoles' part, which is summed by Ewald's method, is shared among its pair's periodic images, with weights that fall as the seventh power of their distance, and the shares are then adjusted to meet Born and Huang's conditions of rotational invariance and zero stress. That leaves the modes at the superlattice's own wavevectors as they were calculated.", "The zone's boundary is listed only where a wave doubles the cell. The softest mode there has 76% of its kinetic energy on W and 21% on O, and moves the atoms mostly along c.", "The forces are those of its calculated antiferromagnetic order at 0 K.", "The dispersion's lines are in the reciprocal axes of the conventional cell, and run from Γ up to the wave that doubles the primitive cell. A point with * is interpolated, which is least sure for the lowest branches, and can make a real mode imaginary, or an imaginary one real. At ζ = 0 the longitudinal modes have their shift for that direction. On a superlattice under 10 Å across, a low mode with * can be off by half or more, as one was in our test of HfVGe.", "The remaining notes are on the crystal's structure and ground state.", "Learned potentials relaxed some other structures of this formula and put them higher, and DFT didn't calculate them, so one may still be lower."]}, "run_times": {"this_property": ["r²SCAN+U single point, 325 runs (spin-polarised): from 16 s (24 atoms, 48 k-points) to 94 s (48 atoms, 24 k-points) on 16 vCPUs (AMD EPYC), summing to 3.5 h.", "PBEsol+U single point (24 atoms, 36 k-points, spin-polarised): 47 s on 4 vCPUs (AMD EPYC).", "PBEsol+U single point (24 atoms, 160 k-points, spin-polarised): 52 s on 16 vCPUs (AMD EPYC).", "PBEsol+U relaxation (24 atoms, 36 k-points, spin-polarised, 6 steps): 19 s on 16 vCPUs (AMD EPYC).", "PBEsol+U single point with band energies, 2 runs (24 atoms, 160 k-points, spin-polarised): 36 s (bands at 68 k-points) and 77 s (bands at 156 k-points) on 16 vCPUs (AMD EPYC).", "PBEsol+U DFPT permittivity and Born charges with their ground state (24 atoms, 36 k-points, further k-points of its own for the field's response, spin-polarised): 1.7 min on 16 vCPUs (AMD EPYC).", "phonopy, phonon spectrum and thermal properties from given force constants (12 atoms): 7 s on 4 vCPUs (AMD EPYC).", "phonopy, phonon spectrum and thermal properties from given force constants (12 atoms): 54 s on 1 vCPU (Intel Xeon).", "phonopy, phonon density of states from given force constants (12 atoms): 23 s on 1 vCPU (Intel Xeon).", "phonopy, phonon dispersion from given force constants (12 atoms): 1 s on 1 vCPU (Intel Xeon).", "Together these used 57 vCPU-hours."]}}